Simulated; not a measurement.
{"material": "amorphous Al₀.₇Si₀.₃N₁.₁ on 4H-SiC", "family": "amorphous insulators on GaN and silicon carbide", "design": {"channel": "4H-SiC", "host": "Al", "guest": "Si", "share": 0.3, "nitrogen": 1}, "what": "one cell of amorphous Al₀.₇Si₀.₃N₁.₁", "formula": "Al49N77Si21", "method": "Quenched from the melt with the learned potential PET-MAD, which also gave the vibrations, and relaxed with its cell in r²SCAN (our DFT code). The gap with vibrations is from one snapshot, so its difference from the gap at rest is noisy. A gap is at Γ. It passes over one filled level for every 20 anions, and up to as many empty ones that are spread over fewer than ten atoms. Our DFT code is version 0.2.0, and VASP is version 6.6.1, in our patched build r10. PET-MAD gives forces in two ways, as the gradient of its energy and by a quicker direct prediction, which needn't agree with it. This cell was quenched with the gradient, and the glasses in the method's own check against measurements with the direct forces. The optical permittivity is from r²SCAN in VASP.", "check_against_measurements": {"summary": "Barriers for holes were compared with 18 photoemission values from three groups, mostly of simple oxides on GaN. A change of insulator within one group's values was 0.63 eV off, against 1.03 eV for predicting no change, but among the metal oxides alone it was hardly better than predicting no change. Barriers for electrons failed the same check (1.6 eV off, no better than no change), and oxynitrides, the interface's own dipole and the other properties are unchecked.", "properties": {"barrier for holes": {"bar": "missed, with an error in a change of 0.63 eV, where 0.5 was allowed and predicting no change gives 1.03", "least_change_taken_as_resolved": "0.65 eV"}}, "failed": {"barrier for electrons": "an error in a change of 1.63 eV, against a bar of 0.50 and 1.60 for predicting no change"}}, "known_limit": "Against 12 measured cases on GaN and SiC, ten of this method's conduction edges were within about 0.8 eV, as often high as low. MgO's was about 3 eV too low, and that of an oxide of Al and Ti 1.5 eV too high. So a change in the barrier for electrons between insulators was no better than predicting none.", "caveats": ["By our own rule, a cell is partly crystallised if its cations' strongest Bragg peak is over half a perfect crystal's. Glassy ones have 0.15 to 0.4 of it, and some lie between.", "The hybrid's gaps of these glasses can miss those of real films by about 2 eV either way. Silica's is 9.9 eV against a measured 8.9 (Afanas'ev and Stesmans, 2000), and MgO's barriers on GaN are 2.3 eV for holes and 0.1 for electrons, against a measured 1.2 and 2.8 (Supardan and colleagues, 2019)."], "quench_ps": 13.8, "partly_crystallised": false, "density_g_cm3": 2.944, "optical_permittivity_zz": 4.09, "gap_ev": {"r2scan": 2.995, "hse06": 3.78, "dielectric_dependent_pbe0": 4.47, "dielectric_dependent_pbe0_with_vibrations": 4.074}, "cations": {"Al": {"anions_around": 3.98, "median_bond_angstrom": 1.89}, "Si": {"anions_around": 4.0, "median_bond_angstrom": 1.743}}, "largest_force_left_ev_angstrom": 0.049, "structure_from_learned_potential": {"lattice_angstrom": [[11.924, 0.0, 0.0], [0.0, 11.924, 0.0], [0.0, 0.0, 11.924]], "sites_fractional": [["Al", 0.5662, 0.416, 0.6754], ["Si", 0.0377, 0.4895, 0.8055], ["N", 0.4115, 0.2544, 0.9813], ["N", 0.4222, 0.8701, 0.8641], ["N", 0.0443, 0.535, 0.9404], ["N", 0.6467, 0.9461, 0.2476], ["N", 0.0327, 0.7194, 0.6815], ["N", 0.5887, 0.2903, 0.7625], ["Al", 0.6618, 0.6547, 0.6669], ["N", 0.7936, 0.7341, 0.3049], ["N", 0.9838, 0.7442, 0.0817], ["Al", 0.038, 0.8544, 0.7439], ["N", 0.554, 0.6684, 0.9405], ["Si", 0.6631, 0.9746, 0.7594], ["N", 0.2904, 0.7136, 0.7221], ["N", 0.9152, 0.1397, 0.8769], ["N", 0.9908, 0.1043, 0.6215], ["Si", 0.6435, 0.3997, 0.3909], ["Al", 0.5392, 0.2878, 0.9088], ["Al", 0.9954, 0.2696, 0.8971], ["Si", 0.1078, 0.8145, 0.084], ["N", 0.0131, 0.7507, 0.3448], ["Al", 0.8952, 0.0623, 0.738], ["N", 0.2467, 0.1287, 0.5848], ["Al", 0.3795, 0.871, 0.3493], ["N", 0.4026, 0.5725, 0.165], ["N", 0.0546, 0.972, 0.0286], ["N", 0.6705, 0.8618, 0.8603], ["Al", 0.3371, 0.725, 0.1648], ["Al", 0.7773, 0.2207, 0.8531], ["Al", 0.017, 0.9783, 0.1828], ["Al", 0.7479, 0.8361, 0.5756], ["Al", 0.5513, 0.5426, 0.8499], ["N", 0.4402, 0.4998, 0.7416], ["Al", 0.5391, 0.9907, 0.5299], ["Al", 0.893, 0.4617, 0.4601], ["N", 0.9059, 0.5493, 0.1764], ["N", 0.7969, 0.7306, 0.6926], ["N", 0.8881, 0.938, 0.2443], ["N", 0.7404, 0.109, 0.7345], ["Si", 0.7716, 0.9921, 0.1951], ["Al", 0.6596, 0.784, 0.2409], ["N", 0.7801, 0.9944, 0.0309], ["N", 0.7583, 0.4925, 0.3641], ["Al", 0.0297, 0.6385, 0.4432], ["N", 0.5361, 0.7173, 0.7216], ["Al", 0.4202, 0.4364, 0.0474], ["Al", 0.1353, 0.1147, 0.0695], ["Al", 0.1402, 0.0218, 0.603], ["Si", 0.7668, 0.5039, 0.2072], ["N", 0.2918, 0.4927, 0.3824], ["Si", 0.9123, 0.6492, 0.6567], ["N", 0.7468, 0.3792, 0.1497], ["N", 0.9154, 0.1425, 0.3835], ["Al", 0.3445, 0.1527, 0.6993], ["Al", 0.9968, 0.2676, 0.6173], ["N", 0.5627, 0.055, 0.8186], ["Al", 0.1753, 0.5781, 0.0188], ["Al", 0.8092, 0.2686, 0.2265], ["Al", 0.1404, 0.8345, 0.3521], ["N", 0.2856, 0.2982, 0.7692], ["Al", 0.5134, 0.9768, 0.1699], ["N", 0.368, 0.2677, 0.4405], ["Al", 0.7619, 0.6413, 0.4225], ["Al", 0.9252, 0.9983, 0.9478], ["N", 0.1331, 0.2463, 0.9814], ["Si", 0.5318, 0.7756, 0.8469], ["N", 0.5633, 0.4321, 0.9655], ["N", 0.165, 0.9301, 0.7235], ["Si", 0.2322, 0.2367, 0.4947], ["N", 0.6431, 0.9315, 0.6294], ["N", 0.4817, 0.1425, 0.2066], ["N", 0.9089, 0.91, 0.8158], ["Si", 0.5914, 0.1571, 0.7239], ["Al", 0.3135, 0.4578, 0.817], ["Al", 0.2827, 0.2066, 0.9044], ["Al", 0.1578, 0.4613, 0.4591], ["Al", 0.2013, 0.3657, 0.059], ["N", 0.1441, 0.2175, 0.3864], ["N", 0.8925, 0.6095, 0.5169], ["Si", 0.295, 0.6343, 0.4377], ["Al", 0.6213, 0.144, 0.295], ["N", 0.3298, 0.3372, 0.1578], ["Si", 0.4478, 0.0085, 0.8844], ["N", 0.1474, 0.8914, 0.2047], ["Si", 0.6691, 0.6623, 0.0265], ["Al", 0.8086, 0.779, 0.8375], ["Si", 0.6695, 0.9032, 0.0011], ["Al", 0.2909, 0.8546, 0.7708], ["N", 0.6583, 0.7046, 0.517], ["N", 0.4216, 0.6343, 0.5099], ["Si", 0.6783, 0.1067, 0.0458], ["N", 0.7065, 0.2703, 0.3597], ["N", 0.1416, 0.4763, 0.1592], ["Si", 0.0134, 0.4559, 0.2324], ["Al", 0.2836, 0.9723, 0.1794], ["Al", 0.8841, 0.8448, 0.3684], ["Si", 0.5318, 0.5758, 0.2374], ["N", 0.5628, 0.377, 0.5186], ["N", 0.028, 0.4902, 0.3758], ["N", 0.0402, 0.3337, 0.7624], ["Si", 0.0217, 0.2098, 0.31], ["N", 0.5429, 0.1067, 0.4217], ["Al", 0.4137, 0.6439, 0.6698], ["Si", 0.1728, 0.3589, 0.7062], ["N", 0.5464, 0.6981, 0.3133], ["N", 0.2875, 0.0974, 0.0895], ["Al", 0.4264, 0.4208, 0.4231], ["N", 0.2168, 0.7227, 0.0613], ["Al", 0.9263, 0.7048, 0.2203], ["N", 0.4804, 0.8651, 0.4622], ["N", 0.6766, 0.7923, 0.0845], ["N", 0.0991, 0.9645, 0.4493], ["Al", 0.2899, 0.4702, 0.23], ["Si", 0.3832, 0.2053, 0.1149], ["N", 0.0757, 0.1134, 0.2164], ["N", 0.922, 0.5334, 0.7383], ["N", 0.5339, 0.4522, 0.3144], ["N", 0.8569, 0.9081, 0.5015], ["N", 0.2856, 0.4728, 0.9687], ["Al", 0.5041, 0.2274, 0.5117], ["N", 0.8291, 0.3642, 0.8956], ["Al", 0.7103, 0.3704, 0.0072], ["N", 0.1724, 0.5014, 0.7425], ["N", 0.8833, 0.3363, 0.5439], ["Al", 0.7991, 0.4984, 0.8202], ["Al", 0.952, 0.0261, 0.483], ["N", 0.6682, 0.5172, 0.7394], ["N", 0.6698, 0.2202, 0.9684], ["N", 0.735, 0.1348, 0.1803], ["Si", 0.5252, 0.7281, 0.4555], ["N", 0.5635, 0.0058, 0.0261], ["N", 0.7935, 0.6365, 0.9391], ["N", 0.4021, 0.8699, 0.1865], ["N", 0.3084, 0.0156, 0.3315], ["N", 0.2773, 0.7465, 0.346], ["N", 0.336, 0.0801, 0.8367], ["N", 0.9592, 0.3202, 0.2425], ["Al", 0.4061, 0.1336, 0.3472], ["N", 0.4877, 0.1316, 0.6287], ["Al", 0.9325, 0.6117, 0.0174], ["Al", 0.1665, 0.0669, 0.3531], ["Al", 0.8222, 0.2353, 0.454], ["N", 0.6575, 0.5852, 0.1526], ["Al", 0.1686, 0.6475, 0.6676], ["N", 0.1698, 0.6119, 0.5144], ["N", 0.1553, 0.3434, 0.5646]]}, "structure_after_r2scan": {"lattice_angstrom": [[11.789, 0.126, -0.0], [0.126, 11.888, 0.08], [-0.0, 0.08, 12.036]], "sites_fractional": [["Al", 0.5683, 0.4156, 0.6756], ["Si", 0.0393, 0.4917, 0.8066], ["N", 0.4122, 0.2544, 0.9814], ["N", 0.4217, 0.871, 0.8642], ["N", 0.0458, 0.5397, 0.939], ["N", 0.6464, 0.9462, 0.245], ["N", 0.031, 0.7208, 0.677], ["N", 0.5954, 0.2905, 0.7653], ["Al", 0.6618, 0.6546, 0.6672], ["N", 0.7928, 0.7337, 0.3041], ["N", 0.9844, 0.7442, 0.0827], ["Al", 0.0369, 0.8526, 0.7435], ["N", 0.5531, 0.6667, 0.9389], ["Si", 0.663, 0.9735, 0.7589], ["N", 0.2886, 0.7128, 0.7236], ["N", 0.9153, 0.139, 0.8753], ["N", 0.9892, 0.1022, 0.6203], ["Si", 0.6444, 0.3984, 0.3909], ["Al", 0.5398, 0.2892, 0.9089], ["Al", 0.9908, 0.2719, 0.8956], ["Si", 0.1067, 0.8186, 0.0836], ["N", 0.0129, 0.7498, 0.3436], ["Al", 0.8962, 0.0618, 0.7393], ["N", 0.2467, 0.1281, 0.5871], ["Al", 0.3813, 0.8704, 0.3479], ["N", 0.401, 0.5738, 0.1652], ["N", 0.0555, 0.9723, 0.0312], ["N", 0.6694, 0.8604, 0.8609], ["Al", 0.3353, 0.7272, 0.1655], ["Al", 0.7735, 0.2214, 0.8498], ["Al", 0.0187, 0.9813, 0.1849], ["Al", 0.7466, 0.8356, 0.5745], ["Al", 0.5511, 0.5421, 0.849], ["N", 0.4411, 0.4988, 0.7414], ["Al", 0.5379, 0.9894, 0.5307], ["Al", 0.8945, 0.4604, 0.4588], ["N", 0.9057, 0.55, 0.1762], ["N", 0.7952, 0.7316, 0.6926], ["N", 0.8896, 0.9373, 0.243], ["N", 0.7403, 0.1073, 0.7338], ["Si", 0.7719, 0.9904, 0.1917], ["Al", 0.6577, 0.7833, 0.2394], ["N", 0.7785, 0.9928, 0.0308], ["N", 0.759, 0.4913, 0.3637], ["Al", 0.0285, 0.6384, 0.4431], ["N", 0.535, 0.7184, 0.7214], ["Al", 0.4206, 0.4376, 0.0467], ["Al", 0.1353, 0.1179, 0.0691], ["Al", 0.1407, 0.0208, 0.6042], ["Si", 0.767, 0.5029, 0.2074], ["N", 0.293, 0.4941, 0.381], ["Si", 0.9113, 0.649, 0.6554], ["N", 0.7479, 0.379, 0.1496], ["N", 0.9156, 0.1407, 0.3816], ["Al", 0.3431, 0.1537, 0.7016], ["Al", 0.9971, 0.2658, 0.6186], ["N", 0.5625, 0.0552, 0.8191], ["Al", 0.1767, 0.583, 0.0167], ["Al", 0.8089, 0.2665, 0.2285], ["Al", 0.1403, 0.8323, 0.3524], ["N", 0.2878, 0.3001, 0.7685], ["Al", 0.5114, 0.9785, 0.1684], ["N", 0.3677, 0.2671, 0.4395], ["Al", 0.7612, 0.6407, 0.4214], ["Al", 0.9258, 0.9973, 0.9473], ["N", 0.1319, 0.2503, 0.9813], ["Si", 0.5316, 0.775, 0.8458], ["N", 0.5639, 0.432, 0.9661], ["N", 0.1632, 0.9302, 0.7265], ["Si", 0.2325, 0.2357, 0.4956], ["N", 0.6413, 0.9308, 0.631], ["N", 0.4828, 0.1424, 0.2072], ["N", 0.9083, 0.9074, 0.8181], ["Si", 0.5918, 0.1579, 0.725], ["Al", 0.3129, 0.459, 0.8163], ["Al", 0.2822, 0.2101, 0.9043], ["Al", 0.1596, 0.4624, 0.4587], ["Al", 0.2004, 0.3687, 0.0583], ["N", 0.1438, 0.2158, 0.3891], ["N", 0.8924, 0.6078, 0.5173], ["Si", 0.2965, 0.6344, 0.4375], ["Al", 0.623, 0.1391, 0.2958], ["N", 0.3312, 0.3392, 0.1566], ["Si", 0.4473, 0.009, 0.8864], ["N", 0.1478, 0.8895, 0.206], ["Si", 0.6671, 0.6616, 0.0264], ["Al", 0.8087, 0.7763, 0.8371], ["Si", 0.6676, 0.9027, 0.9999], ["Al", 0.29, 0.8524, 0.7748], ["N", 0.6588, 0.7033, 0.5177], ["N", 0.4222, 0.6342, 0.5117], ["Si", 0.6762, 0.1067, 0.0465], ["N", 0.706, 0.2679, 0.3588], ["N", 0.1417, 0.4786, 0.159], ["Si", 0.0144, 0.457, 0.2333], ["Al", 0.2818, 0.9739, 0.1816], ["Al", 0.8818, 0.8444, 0.3664], ["Si", 0.5304, 0.5759, 0.2377], ["N", 0.5634, 0.3756, 0.5184], ["N", 0.0291, 0.491, 0.375], ["N", 0.0405, 0.333, 0.761], ["Si", 0.0224, 0.2099, 0.3108], ["N", 0.5445, 0.1053, 0.4227], ["Al", 0.4138, 0.644, 0.6705], ["Si", 0.1727, 0.3598, 0.7049], ["N", 0.5461, 0.6967, 0.3146], ["N", 0.2885, 0.0982, 0.0907], ["Al", 0.4269, 0.4186, 0.4223], ["N", 0.2184, 0.727, 0.0581], ["Al", 0.927, 0.705, 0.2201], ["N", 0.4809, 0.865, 0.4617], ["N", 0.6729, 0.7912, 0.0836], ["N", 0.1017, 0.9616, 0.4514], ["Al", 0.2903, 0.4713, 0.2294], ["Si", 0.3833, 0.2059, 0.1145], ["N", 0.0783, 0.1149, 0.2173], ["N", 0.9217, 0.5346, 0.7397], ["N", 0.5338, 0.4517, 0.3145], ["N", 0.8547, 0.9071, 0.4981], ["N", 0.2856, 0.4746, 0.967], ["Al", 0.5051, 0.226, 0.5114], ["N", 0.8323, 0.362, 0.8973], ["Al", 0.7121, 0.3688, 0.0083], ["N", 0.1721, 0.502, 0.741], ["N", 0.8822, 0.3345, 0.5425], ["Al", 0.8001, 0.4987, 0.8228], ["Al", 0.952, 0.0234, 0.483], ["N", 0.6695, 0.5163, 0.7395], ["N", 0.6712, 0.2203, 0.9692], ["N", 0.7353, 0.1343, 0.1794], ["Si", 0.5253, 0.7268, 0.4561], ["N", 0.5594, 0.0073, 0.0236], ["N", 0.7934, 0.6354, 0.9396], ["N", 0.4027, 0.8702, 0.1869], ["N", 0.3105, 0.0165, 0.3308], ["N", 0.2797, 0.7461, 0.3445], ["N", 0.3335, 0.0821, 0.8387], ["N", 0.959, 0.3223, 0.245], ["Al", 0.4065, 0.1343, 0.3469], ["N", 0.4873, 0.1354, 0.6309], ["Al", 0.9328, 0.613, 0.0191], ["Al", 0.1675, 0.0655, 0.3568], ["Al", 0.8234, 0.2339, 0.4536], ["N", 0.6556, 0.5848, 0.1527], ["Al", 0.1685, 0.6483, 0.6652], ["N", 0.1704, 0.6125, 0.5137], ["N", 0.1558, 0.3447, 0.5643]]}, "run_times": ["r²SCAN and HSE06 on the channel's crystal in our DFT code (8 atoms): 8 s on 16 vCPUs (Intel Xeon).", "melt and quench of the insulator on the channel with PET-MAD, 10 runs (302 atoms): 740 to 1,794 s each on 16 vCPUs (AMD EPYC, Intel Xeon).", "r²SCAN relaxation of the stack in our DFT code, 10 runs (398 atoms): 158 to 605 s each on 16 vCPUs (AMD EPYC, Intel Xeon).", "melt, quench and vibrations of the glass with PET-MAD, on its energy's gradient, 6 runs (147 atoms): 5,078 to 6,105 s each on 4 vCPUs (AMD EPYC).", "r²SCAN relaxation of the glass in our DFT code, 6 runs (147 atoms): 90 to 313 s each on 16 vCPUs (AMD EPYC, Intel Xeon).", "levels of the glass in our DFT code, once with HSE06 and twice with dielectric-dependent PBE0, 6 runs (147 atoms): 158 to 411 s each on 16 vCPUs (AMD EPYC, Intel Xeon)."]}